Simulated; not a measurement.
{"formula": "Y4AuC2Sb", "space_group": "P-6m2", "property": "optical response and colour of a metal", "method": {"name": "r²SCAN", "program": "dft", "known_error": "In our tests on 21 metals, its reflectance near 633 nm missed the measured one by 4 percentage points in the median, but by 19 to 28 in copper, TiN and AuAl₂, and in an earlier test by 38 in VN."}, "notes": ["The spectrum is that of independent particles, without local fields or spin–orbit coupling. The free electrons' damping isn't calculated, but taken as 0.1 eV. The transitions between bands are smeared by 0.1 eV, and their lifetimes, which would smooth peaks and dips, are left out.", "A reflectance is a flat surface's at normal incidence, and the colour is that of its mirror reflection in daylight. They and ε are means over polarisations. The film is free-standing and has that mean ε, and the sunlight is AM1.5G. The sphere is far smaller than the wavelength, and a value for a range is a mean over photon energy. The dip is the lowest clear local minimum from 390 to 750 nm, and its place is only rough.", "The lowest plasmon is taken as the first energy at which ε₁ rises through zero with an ε₂ under 2, or under 5 if that zero is sharp. The strongest peak of energy loss can lie far higher. Over 8 eV ε₁ often grazes zero, so the plasmon can be many eV wide, and another zero could have counted. Its energy hasn't been tested against measurement."], "structure": {"cell": {"a": 3.7, "c": 14.376}, "sites": [["Y", "2g", 0, 0, 0.3329], ["Y", "2h", "1/3", "2/3", 0.1478], ["Au", "1a", 0, 0, 0], ["C", "2i", "2/3", "1/3", 0.2402], ["Sb", "1d", "1/3", "2/3", 0.5]], "relaxed_in": "r²SCAN", "starting_structure": "a calculated one from the Open Quantum Materials Database"}, "values": {"unscreened_plasma_energy_of_free_electrons_eV": 3.4, "least_unscreened_plasma_energy_over_polarisations_eV": 1.05, "polarisation_of_plasmon_and_onset": "across c", "lowest_plasmon_eV": 13.08, "interband_onset_eV": null, "reflectance_percent": {"450 nm": 56, "550 nm": 48, "633 nm": 45, "650 nm": 44}, "permittivity_at_633_nm": {"ε1": 8.2, "ε2": 14}, "dip_in_reflectance": {"wavelength_nm": 700, "reflectance_percent": 43}, "interband_ε2": {"0.5 eV": 49, "0.75 eV": 13, "1 eV": 9.3, "1.25 eV": 11, "1.5 eV": 13, "2 eV": 15, "3 eV": 8.4, "5 eV": 6.1}, "colour_CIELAB": {"L*": 75, "a*": -1, "b*": -6, "C*": 6}, "sunlight_absorbed_by_an_opaque_piece_percent": 50, "daylight_through_a_10_nm_film_percent": 25, "width_of_hyperbolic_range_eV": 0.28, "absorption_of_a_small_sphere_in_water_um2_per_um3": {"400 to 700 nm": 18, "700 to 1350 nm": 7.1}, "mean_interband_ε2_from_800_to_2500_nm": 15}, "ground_state": {"method": "r²SCAN", "program": "dft", "energy_above_hull_meV_per_atom": 111, "magnetic_order": "none"}, "notes_on_the_results": {"notes": ["The free electrons' plasma energy is 3.40 eV (4.1 across c and 1.0 along c). The plasmon is given for light polarised across c, where the crystal conducts best. That polarisation's ε₁ first rises through zero at 1.26 eV, but with an ε₂ of 12 that is too damped to count as a plasmon. The lowest zero that is sharp, or has little loss, is the plasmon at 13.08 eV.", "Up to 8 eV, the mean ε₂ of the transitions between bands has local peaks of 20 at 2.4 eV, 8.3 at 4.4 eV and 7.8 at 5.6 eV. For light polarised across c, the ε₂ of the transitions between bands is already over 1 at 0.3 eV, the lowest energy that is looked at, so no onset is given. A clear window, in which it stays under 1 just above the plasmon, is looked for only where the plasmon lies under 5 eV.", "Between 0.5 and 5 eV, a small sphere of it in water absorbs with its most prominent peak at 3.31 eV, where its cross-section for each volume is 49 μm² per μm³ and ε is −1.4 + 5.8i for the polarisation that absorbs most. The sphere's plasmon needs ε₁ near −3.5 and a small ε₂.", "From 0.64 eV to 0.92 eV the crystal is hyperbolic: ε₁ is negative for one polarisation and positive for another, and in both larger in size than ε₂. The loss matters least at 0.77 eV, where ε is −28 + 19i across c and 11 + 7.4i along c. Its lower end is set by the positive ε₁, and just beyond it ε is 10 + 10i along c. Its upper end is set by the negative ε₁, and just beyond it ε is −13 + 13i across c."]}, "run_times": {"this_property": ["r²SCAN single point with independent-particle optics (8 atoms, 432 k-points, 114 bands, k·p interpolation between the k-points): 68 s on 4 vCPUs (AMD EPYC)."]}}